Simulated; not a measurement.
{"formula": "Cu2MoSe4", "space_group": "P-42m", "property": "point defect", "of": {"defect": "As on Se's site"}, "method": {"name": "r²SCAN+rVV10 supercell at one k-point, searched from several starting structures in PBEsol, corrected for its size, and set against HSE06's band edges", "program": "VASP 6.6.1, with our DFT code for the band edges and the permittivity, and pydefect 0.10.1 for the correction", "known_error": "Twenty-four acceptors' levels were 0.26 eV from measured ones on average, and mostly too deep; formation energies were 0.5 eV off for Schottky and Frenkel pairs, nearly all in halides, and a like calculation of neutral oxygen vacancies was 0.8 eV off."}, "notes": ["Charges from +1 to −1 were calculated, in a supercell of 56 atoms whose images lie 11.0 Å apart. There, at one mean-value k-point, away from Γ, VASP relaxed nine defect structures with PBEsol, and then, with r²SCAN+rVV10, the best at each charge that the defect held. A relaxation stops, often at its first step in the second functional, once it is predicted to gain under 4 meV more in the first or 8 meV in the second, and that gain is counted. One that runs out of steps may have up to 50 meV left. The size correction (after Kumagai and Oba) uses a static permittivity of 6.4 to 8.6 by axis.", "The remaining notes are on the crystal's structure and ground state.", "r²SCAN+rVV10 puts Cu's and Ag's filled d levels too high, so such a compound's gap is typically 0.6 to 1.1 eV too narrow, and can close."], "caution": "Some of these results are doubtful; see the notes after them.", "structure": {"cell": {"a": 5.497, "c": 5.48}, "sites": [["Cu", "2e", 0.5, 0, 0], ["Mo", "1a", 0, 0, 0], ["Se", "4n", 0.2441, 0.2441, 0.2566]], "relaxed_in": "r²SCAN+rVV10", "starting_structure": "a calculated one from the Alexandria database"}, "values": {"host_band_gap_eV": 1.35, "stable_charges": [1, 0, -1], "transition_levels": [{"charges": "+1/0", "above_valence_band_eV": 0.14, "below_conduction_band_eV": 1.21}, {"charges": "0/-1", "above_valence_band_eV": 0.88, "below_conduction_band_eV": 0.47}], "formation_energy_with_fermi_level_at_valence_band_top_eV": {"+1": 1.14, "0": 1.28, "-1": 2.16}, "formation_energy_with_fermi_level_in_mid_gap_eV": 1.28, "growth_for_these_energies": {"favours_the_defect": "most", "chemical_potentials_from_elements_at_0_K_eV": {"As": -0.1, "Se": -0.22}, "in_equilibrium_with": ["the phases into which the crystal would decompose, in its place", "solid CuSe from our own calculations", "solid Cu₃Se₂ from the Materials Project", "solid CuAsSe from the Materials Project"]}, "unpaired_electrons": {"+1": 0, "0": 1, "-1": 0}, "capture_of_a_carrier": {"charge_before": -1, "captures": "hole", "zero_phonon_line_eV": 0.88, "relaxation_energy_eV": 0.08, "mean_phonon_energy_meV": null, "huang_rhys_factor": null, "classical_barrier_to_nonradiative_capture_eV": null, "emission_peak_if_radiative_eV": 0.8, "emission_width_at_300_K_eV": 0.16}}, "ground_state": {"method": "r²SCAN+rVV10", "program": "our DFT code", "energy_above_hull_meV_per_atom": 45, "magnetic_order": "none"}, "notes_on_the_results": {"notes": ["Aligned by the mean electrostatic potential, HSE06's valence-band top lies 0.35 eV below r²SCAN+rVV10's, and its conduction-band bottom 0.17 eV above r²SCAN+rVV10's, whose gap is 0.83 eV with the supercell's settings. Unless it is said below, a deep level stays put while those edges move, so its depth changes by that edge's shift.", "At a charge of −1, it has 1 Mo at 2.35 Å and 2 Cu at 2.40 Å, where Se had 1 Mo at 2.36 Å and 2 Cu at 2.40 Å. At a charge of 0, with one unpaired electron and 39% of the atoms' spin on one As and one Se, it has 2 Cu at 2.38 Å and 1 Mo at 2.39 Å, where Se had 1 Mo at 2.36 Å and 2 Cu at 2.40 Å. At a charge of +1, it has 2 Cu at 2.35 Å and 1 Mo at 2.42 Å, where Se had 1 Mo at 2.36 Å and 2 Cu at 2.40 Å.", "These energies put the crystal 45 meV per atom above its competing phases of other formulas, so it is taken as level with them, which narrows the chemical potentials' range or fixes them.", "At a charge of −1 the defect can capture a hole from the valence-band top, which frees 0.88 eV. The atoms then move, by 2.5 amu^½ Å in mass-weighted distance, and give 0.08 eV to phonons, so the emission peaks at 0.80 eV. They relax too little within the cell for the phonons' energy to be told from noise, but by a classical estimate the band is 0.16 eV wide at half its height at 300 K. As it came, that energy is 21 meV, for a Huang–Rhys factor of 4.0, which is only for information. The two states' parabolas cross 1.9 eV up, which is the classical barrier to capture without light. Any error in HSE06's gap passes into these energies. With so little relaxation the barrier can't be told from noise either. In our tests in GaN, this method's emission peaks were 0.15 to 0.9 eV too low.", "At a charge of +1 at least one starting structure didn't settle, or rearranged the whole cell, and is left out.", "These further numbers aren't settled. At a charge of 0 the search for a trapped hole found one that is bound by 0.82 eV, but only 19% of it lies on its leading atom. The distortion that traps the hole costs 0.08 eV, so that its light would peak at 0.45 eV.", "The level (+1/0) lies inside r²SCAN's own valence band, and would leave the gap if it moved with that edge to HSE06's. Only the nearest neighbours are listed, so longer bonds may be left out.", "The remaining notes are on the crystal's structure and ground state.", "Another structure of this formula, one built by analogy with a form of Cu₂WSe₄, in space group I-42m, lies 8 meV per atom below the crystal."]}, "run_times": {"this_property": ["Our DFT code, r²SCAN single point, 2 runs (7 atoms): 7 s (54 k-points) and 14 s (250 k-points) on 4 vCPUs (AMD EPYC).", "Our DFT code, r²SCAN single point with band energies, 4 runs (7 atoms): from 11 s (108 k-points, bands at 4 k-points) to 22 s (128 k-points, bands at 99 k-points) on 4 vCPUs, summing to 61 s.", "Our DFT code, HSE06 single point with band energies (7 atoms, 5×5×5 k-mesh, bands at 6 k-points): 60 s on 16 vCPUs (AMD EPYC).", "Our DFT code, r²SCAN DFPT Γ-point phonons, permittivity and Born charges with their ground state (7 atoms, 128 k-points, further k-points of its own for the field's response): 34 s on 16 vCPUs (AMD EPYC).", "pydefect, finite-size charge corrections, 14 runs: 2 to 4 s each on 4 vCPUs (AMD EPYC), summing to 40 s.", "Its runs, timed or not, include those on the perfect crystal, and any on an element, but not those behind its hull of competing phases."]}}